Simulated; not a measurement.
{"formula": "PtSb2", "space_group": "Pa-3", "property": "the band gap in LAK, TASK, mTASK or HLE17, semilocal stand-ins for a hybrid", "method": {"name": "a meta-GGA made for gaps, starting from the crystal as relaxed in r²SCAN", "program": "VASP 6.6.1", "settings": {"functional": "HLE17"}, "run_in": "HLE17", "in_general": "Each meta-GGA is self-consistent on the ground state's structure and magnetic order, without spin–orbit coupling. In our tests against measured gaps, mean errors for s–p semiconductors and wide-gap insulators were: TASK +0.1 and −0.5 eV, mTASK +0.4 and +0.5, LAK −0.2 and −2.4, HLE17 −0.3 and −1.7, and r²SCAN −0.6 and −2.5. All were low for oxides with empty d shells, and TASK averaged −0.7 in oxides and fluorides. VASP gives the levels, and our own scripts find the band edges. Any check in GPAW calls Libxc through a wrapper of our own for LAK and HLE17, and makes some of its PAW files afresh.", "caveats": ["HLE17's authors scaled its exchange and correlation empirically, partly to match semiconductors' measured band gaps, and this crystal may have been among those used."]}, "structure": {"cell": {"a": 6.504}, "sites": [["Pt", "4a", 0, 0, 0], ["Sb", "8c", 0.3754, 0.3754, 0.3754]], "relaxed_in": "r²SCAN", "starting_structure": "a measured one from the Crystallography Open Database"}, "values": {"band_gap_in_HLE17_in_eV": 0, "excess_of_the_least_direct_gap_over_the_band_gap_in_HLE17_in_eV": null}, "notes_on_the_results": {"notes": ["Band gap in HLE17, by VASP, on the structure that r²SCAN gave: none, as the valence and conduction bands overlap, by at least 0.58 eV. The valence bands' top is at a point near k = (0.36, 0, 0.33), and the conduction bands' bottom at R. The bands cross or nearly do, for instance at a point near k = (0.09, 0, 0). Here k is in the reciprocal axes of the conventional cell.", "Band gap in r²SCAN itself, by our DFT code in the ground state: none, or under 0.05 eV, as the valence and conduction bands touch or nearly do. The valence bands' top is at a point near k = (0.23, 0, 0), and the conduction bands' bottom at R."]}, "run_times": {"this_calculation": ["VASP, HLE17 ground state and band-edge search (12 atoms, 5×5×5 k-mesh): 7.2 min on 16 vCPUs (AMD EPYC)."]}}